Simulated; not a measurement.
{"formula": "W3TeO12", "space_group": "P1", "property": "elastic stiffness", "method": {"name": "r²SCAN, from the stresses under strains of about 1% with the atoms relaxed, at 0 K", "program": "dft", "known_error": "In our tests of r²SCAN on semiconductors and insulators without moments, the bulk modulus was typically 6% from the measured one (167 crystals), and the shear modulus 4%, mostly too high (57)."}, "notes": ["The constants are the independent ones, in Voigt's notation, with x along a and y in the plane of a and b.", "The first three moduli are a polycrystal's, as Hill's means of Reuss's and Voigt's bounds, and they give the sound speeds and the Debye temperature. The hydrostatic bulk modulus is a single crystal's, in the limit of zero pressure. The minimum conductivity is Cahill's estimate of what vibrations alone would carry in the same solid fully disordered, at high temperature, and isn't the crystal's.", "An elastically stable crystal can still have unstable vibrations.", "The values leave out spin–orbit coupling.", "The remaining notes are on the crystal's structure and ground state.", "The gap in r²SCAN is typically 20 to 30% too narrow, by our tests."], "structure": {"cell": {"a": 5.147, "b": 5.312, "c": 7.391, "alpha": 87.63, "beta": 89.99, "gamma": 89.99}, "sites": [["W", "1a", 0, 0, 0], ["W", "1a", 0.0048, 0.0465, 0.4999], ["W", "1a", 0.4928, 0.5005, 0.0239], ["Te", "1a", 0.4984, 0.5456, 0.5237], ["O", "1a", 0.0888, 0.0458, 0.2665], ["O", "1a", 0.2, 0.3328, 0.9785], ["O", "1a", 0.207, 0.7552, 0.5687], ["O", "1a", 0.2891, 0.2526, 0.5677], ["O", "1a", 0.2993, 0.8332, 0.9754], ["O", "1a", 0.4083, 0.5448, 0.2713], ["O", "1a", 0.5927, 0.5396, 0.7735], ["O", "1a", 0.7047, 0.2388, 0.066], ["O", "1a", 0.7095, 0.8349, 0.4736], ["O", "1a", 0.7893, 0.3345, 0.4745], ["O", "1a", 0.7969, 0.7386, 0.0647], ["O", "1a", 0.9082, 0.0383, 0.768]], "relaxed_in": "r²SCAN", "starting_structure": "a calculated one from the Materials Project"}, "values": {"bulk_modulus_GPa": 64.1, "shear_modulus_GPa": 77.1, "young_modulus_GPa": 165, "poisson_ratio": 0.07, "elastically_stable": true, "elastic_constants_GPa": {"C11": 142, "C12": 39.4, "C13": -25.6, "C22": 201, "C23": 37.8, "C33": 211, "C44": 66.2, "C55": 66.8, "C66": 113, "C14": 30.2, "C15": 0.4, "C16": -2.2, "C24": 33.3, "C25": 0.0, "C26": 0.6, "C34": 20.5, "C35": -0.5, "C36": 1.7, "C45": 0.2, "C46": 0.0, "C56": -14.5}, "density_g_per_cm3": 7.16, "hydrostatic_bulk_modulus_GPa": 55.2, "bulk_modulus_bounds_GPa": [55.2, 73.0], "shear_modulus_bounds_GPa": [71.5, 82.7], "universal_anisotropy_index": 1.1, "bulk_over_shear_modulus": 0.83, "young_moduli_along_x_y_z_GPa": [117, 174, 188], "linear_compressibilities_along_x_y_z_per_TPa": [8.8, 3.37, 5.95], "longitudinal_sound_speed_km_per_s": 4.83, "transverse_sound_speed_km_per_s": 3.28, "mean_sound_speed_km_per_s": 3.58, "debye_temperature_K": 457, "minimum_lattice_thermal_conductivity_W_per_m_K": 1.2}, "ground_state": {"method": "r²SCAN", "program": "dft", "energy_above_hull_meV_per_atom": 15, "magnetic_order": "none"}, "run_times": {"this_property": ["r²SCAN relaxation in a fixed cell for the elastic constants, 13 runs (16 atoms, 96 k-points): from 35 s (3 steps) to 3.0 min (6 steps) on 4 vCPUs, summing to 20 min."]}}